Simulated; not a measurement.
{"formula": "HfB2O5", "space_group": "P2_1/c", "property": "the elastic constants, and the bulk, shear and Young's moduli", "method": {"name": "small strains, starting from the crystal as relaxed in r²SCAN", "program": "VASP 6.6.1", "run_in": "r²SCAN", "as_run": ["VASP strained the relaxed crystal, in r²SCAN."], "in_general": "The cell is strained slightly along each independent direction, its atoms are relaxed, and the elastic constants are read from the stresses, in the ground state's own method and magnetic order. The moduli are Hill's means for a dense polycrystal at 0 K. They say how a perfect crystal gives at first, and nothing of when it yields or breaks. Our DFT code, VASP or ABINIT gives the forces and stresses, and our own scripts fit the constants to them. Outside our DFT code they also relax the atoms, and they correct VASP's stress for its cutoff."}, "notes": ["VASP strained the relaxed crystal, in r²SCAN."], "values": {"bulk_modulus_in_GPa": 242, "shear_modulus_in_GPa": 149, "Young's_modulus_in_GPa": 371}, "structure": {"cell": {"a": 4.379, "b": 6.898, "c": 8.967, "beta": 90.7}, "sites": [["Hf", "4e", 0.0011, 0.1123, 0.1708], ["B", "4e", 0.4643, 0.0869, 0.6664], ["B", "4e", 0.4729, 0.7291, 0.5763], ["O", "4e", 0.2132, 0.5903, 0.8206], ["O", "4e", 0.2316, 0.5969, 0.532], ["O", "4e", 0.3038, 0.1553, 0.8082], ["O", "4e", 0.3293, 0.6049, 0.1505], ["O", "4e", 0.3467, 0.2218, 0.5548]], "relaxed_in": "r²SCAN", "starting_structure": "a calculated one from the Materials Project"}, "notes_on_the_results": {"notes": ["Elastic constants in GPa (atoms relaxed under strains of about 1%, x along a and y in the plane of a and b): C₁₁ = 425, C₁₂ = 148, C₁₃ = 112, C₂₂ = 473, C₂₃ = 160, C₃₃ = 464, C₄₄ = 160, C₅₅ = 141, C₆₆ = 137, C₁₅ = −29.6, C₂₅ = −2.0, C₃₅ = −28.4, C₄₆ = −10.2.", "A polycrystal, by Hill's mean: bulk modulus 242 GPa, shear modulus 149 GPa, Young's modulus 371 GPa, Poisson's ratio 0.25."]}, "run_times": {"this_calculation": ["The learned potential PET-OMat, finite-difference Hessian to precondition DFT's relaxation, 9 runs (32 atoms): 12 to 20 s each on 4 vCPUs (AMD EPYC), summing to 2.5 min.", "VASP, r²SCAN relaxation in a fixed cell for the elastic constants, 9 runs (32 atoms, 72 k-points): from 6.3 min (2 steps) to 24 min (3 steps) on 16 vCPUs, summing to 2.2 h.", "Together these used 35 vCPU-hours."]}}